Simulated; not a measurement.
{"formula": "Sc4Sb3Te", "space_group": "Cmmm", "property": "pair of antisites", "of": {"defect": "Sb and Te on each other's sites", "charge": 0}, "method": {"name": "r²SCAN+rVV10 supercell, relaxed in a fixed cell", "program": "dft", "known_error": "It wasn't checked against measurement; in our tests larger cells changed it by up to 0.52 eV, and may change it by more where the two atoms aren't neighbours or leave their sites."}, "notes": ["Two nearby atoms of unlike elements, from among Sb, Sc and Te, were exchanged in a supercell of 48 atoms that repeats every 11.0 Å, and all atoms were relaxed in the fixed cell.", "An element's sites are numbered in the order in which the structure lists them.", "The values leave out spin–orbit coupling."], "caution": "Some of these results are doubtful; see the notes after them.", "structure": {"cell": {"a": 8.286, "b": 11.716, "c": 4.142}, "sites": [["Sc", "4g", 0.2569, 0, 0], ["Sc", "4j", 0, 0.253, 0.5], ["Sb", "2c", 0.5, 0, 0.5], ["Sb", "4e", 0.25, 0.25, 0], ["Te", "2d", 0, 0, 0.5]], "relaxed_in": "r²SCAN+rVV10", "starting_structure": "a calculated one from the Alexandria database"}, "values": {"energy_to_exchange_two_nearby_atoms_eV": -0.01}, "ground_state": {"method": "r²SCAN+rVV10", "program": "dft", "energy_above_hull_meV_per_atom": 8, "magnetic_order": "none"}, "notes_on_the_results": {"notes": ["Those differ slightly, which adds to the error of any difference between the runs, and can by itself fail a check.", "The cheapest pair that stays exchanged is Sb2–Te (4.14 Å), whose exchange takes −0.01 eV. Since that is below zero, the crystal is lower with some atoms exchanged than in this order.", "The mean distance to the atoms that were nearest to each site goes from 2.93 to 2.98 Å with Te on Sb2's site (6 Sc) and from 2.97 to 2.92 Å with Sb on Te's site (6 Sc).", "A learned potential (PET-OMat) gave DFT its first guesses, and found no other low minimum by pushing the atoms around this pair, leaving aside any in which it goes back. Also relaxed: Sb1–Te (4.14 Å), 0.07 eV higher; Sb1–Sc1 (6.53 Å) from a pushed guess, 7.57 eV higher; another Sb1–Sc1 (6.53 Å) from its first guess, 7.62 eV higher; another Sb1–Sc1 (6.53 Å) from a pushed guess, 7.65 eV higher; Sb1–Sc2 (5.09 Å) from its first guess, 7.66 eV higher; Sb2–Sc2 (6.52 Å) from its first guess, 7.67 eV higher; Sb1–Sc2 (5.05 Å) from its first guess, 7.68 eV higher; Sb2–Sc1 (5.03 Å) from its first guess, 7.71 eV higher; Sb2–Sc1 (5.03 Å) from a pushed guess, 7.74 eV higher; Sb2–Sc1 (5.07 Å) from a pushed guess, 7.75 eV higher; Sb1–Sc2 (5.09 Å) from a pushed guess, 7.76 eV higher; another Sb2–Sc2 (6.52 Å) from its first guess, 7.78 eV higher; and 11 more. Part of that comparison is only on the relaxation's coarser k-points. Sc2–Te (2.96 Å), Sb1–Sc2 (2.89 Å), Sb2–Sc1 (2.93 Å), Sc1–Te (2.97 Å), Sb1–Sc1 (2.89 Å) and Sb2–Sc2 (2.93 Å) don't count, since on relaxing one of the two atoms goes back to its own site. Sb1–Sc1 (6.53 Å), which is much dearer, fails a check, so its own energy is unsure. Of the 14 atoms over 5.1 Å away, it moves 1 by more than the 0.5 Å that is allowed. The largest such move is Te's 0.72 Å, so the supercell may be too small for it, or the crystal unstable. Further pairs were relaxed only with that potential, which puts Sb1–Sc1 (6.57 Å), Sc1–Te (6.53 Å) and another Sc1–Te (6.53 Å) higher, though it can misrank them."]}, "run_times": {"this_property": ["The learned potential PET-OMat, relaxations of a supercell with an antisite pair, 2 runs (48 atoms): 25 s (8 defect positions) and 1.8 min (16 defect positions) on 16 vCPUs.", "r²SCAN+rVV10 relaxation in a fixed cell, 46 runs (48 atoms, 18 k-points): from 55 s (4 steps) to 7.3 min (spin-polarised, 6 steps) on 16 vCPUs, summing to 2.3 h.", "r²SCAN+rVV10 relaxation in a fixed cell, 6 runs (48 atoms, 18 k-points): from 7 s (6 steps) to 13 s (spin-polarised, 7 steps) on one H100 GPU, summing to 65 s.", "r²SCAN+rVV10 single point, 18 runs (48 atoms): from 5 s to 9 s (both of those: 18 k-points, spin-polarised) on one H100 GPU, summing to 2.2 min.", "r²SCAN+rVV10 single point, 40 runs (48 atoms): from 63 s (18 k-points, spin-polarised) to 15 min (144 k-points, spin-polarised) on 16 vCPUs, summing to 2.2 h.", "r²SCAN+rVV10 single point, 10 runs: from 20 s (8 atoms, 108 k-points) to 27 min (48 atoms, 18 k-points, spin-polarised) on 4 vCPUs, summing to 80 min.", "r²SCAN+rVV10 single point, 2 runs (48 atoms, 18 k-points, spin-polarised): 4.9 to 7.1 min each on 16 vCPUs (AMD EPYC).", "Together these used 82 vCPU-hours and 3.3 min of an H100.", "Its runs, timed or not, include those on the perfect crystal."]}}